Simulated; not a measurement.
{"formula": "W2CoB2", "space_group": "Immm", "property": "relaxed structure and formation energy", "method": {"name": "r²SCAN", "program": "our DFT code", "known_error": "On alloys and other crystals with few anions or none in our tests, it missed measured formation enthalpies by 0.05 eV per atom and volumes by 1.5% on average."}, "notes": ["A learned potential took the relaxation's first steps, and DFT finished it. No distortion of lower symmetry was looked for, except any that an order of spins or orbitals brings, so the crystal may be unstable against one.", "The values with spin–orbit coupling rest on a further run, with no atom moved. All the others leave it out. In our tests on six compounds, our DFT code and VASP differed by 0.01 eV per atom on average in the coupling's effect on the formation energy.", "The hull is built from a list of measured and predicted phases of these elements, in the same method. Most of those were relaxed by a learned potential and then loosely by DFT, which in a few left the potential's cell as it was.", "In our tests the cohesive energies of 22 transition metals missed by 0.4 eV per atom on average, and a compound carries its elements' errors in proportion.", "The states at the Fermi level are averaged over about 0.1 eV.", "The formation energy is relative to bcc W, ferromagnetic fcc Co (lower in r²SCAN than its usual form) and α-rhombohedral B.", "r²SCAN puts the magnetic metals Cr, Fe and Co too low in energy beside many of their compounds, so one that has been made can seem unstable, most of all where that element is among its competing phases. In our tests, the formation energies of CoSb, Co₂P, Zr₂Co, HfCo₂, FeGe, FeSi and Cr₃Si lay about 0.1 to 0.2 eV per atom above measured ones, but those of Pt's alloys with Cr or Fe (CrPt₃, FePt, FePt₃ and Fe₃Pt) lay about as far below."], "structure": {"cell": {"a": 3.168, "b": 4.54, "c": 7.063}, "sites": [["W", "4i", 0, 0, 0.2989], ["Co", "2b", 0, 0.5, 0.5], ["B", "4g", 0, 0.2927, 0]], "relaxed_in": "r²SCAN", "before_relaxation": {"source": "a measured one from the Crystallography Open Database", "space_group": "Immm", "cell": {"a": 3.177, "b": 4.564, "c": 7.075}, "sites": [["W", "4i", 0, 0, 0.295], ["Co", "2b", 0, 0.5, 0.5], ["B", "4g", 0, 0.3, 0]]}}, "values": {"formation_energy_eV_per_atom": -0.425, "energy_above_hull_meV_per_atom": 0, "cohesive_energy_eV_per_atom": 7.03, "band_gap_eV": 0.0, "states_at_fermi_level_per_eV_per_atom": 0.47, "unenhanced_sommerfeld_coefficient_mJ_per_K2_per_mol_of_atoms": 1.11, "density_g_per_cm3": 14.65, "volume_Å3_per_atom": 10.16, "magnetic_order": "none", "formation_energy_with_spin_orbit_eV_per_atom": -0.41, "band_gap_with_spin_orbit_eV": 0.0, "states_at_fermi_level_with_spin_orbit_per_eV_per_atom": 0.49, "dimensions_of_bonding": 3, "is_polar": false, "nearest_neighbours_Å": {"B–B": 1.88, "Co–B": 2.07, "W–B": 2.33}, "neighbours": {"W": "6 B (4 at 2.33 and 2 at 2.49 Å), 4 Co (2 at 2.64 and 2 at 2.68 Å) and 7 W (1 at 2.84, 4 at 2.85 and 2 at 3.17 Å)", "Co": "4 B at 2.07 Å and 8 W (4 at 2.64 and 4 at 2.68 Å)", "B": "1 B at 1.88 Å, 2 Co at 2.07 Å and 6 W (4 at 2.33 and 2 at 2.49 Å)"}, "shortest_distances_of_other_pairs_Å": {"Co–Co": 3.17}, "lowest_mixture_of_other_formulas": [{"formula": "W3CoB3", "space_group": "Cmcm", "share_of_atoms": 0.7, "formation_energy_eV_per_atom": -0.424, "structure_is_from": "the Materials Project"}, {"formula": "WCoB", "space_group": "Pnma", "share_of_atoms": 0.3, "formation_energy_eV_per_atom": -0.37, "structure_is_from": "the Materials Project"}], "energy_above_that_mixture_meV_per_atom": -17}, "measured": ["Measured at an unlisted temperature: a = 3.177 Å, b = 4.564 Å and c = 7.075 Å (Monatshefte für Chemie 97, 378, 1966; COD 1510989). The relaxed volume is 1.0% smaller. In the measured cell, the relaxed fractional coordinates put every atom within 0.04 Å of its measured place.", "Measured: volume 10.26 Å³/atom (diffraction)."], "notes_on_the_results": {"notes": ["Learned potentials relaxed some other structures of this formula and put them higher, and DFT didn't calculate them. The nearest is in space group P4/mbm, and is estimated to lie about 110 meV per atom higher.", "The relaxed crystal is itself among the listed phases, one from the Materials Project, and the Materials Project or the COD lists a sample in its space group.", "No lower state came from starting with parallel or opposed spins."]}, "run_times": {"relaxation_and_ground_state": ["Our DFT code, r²SCAN single point, 10 runs: from 4 s (5 atoms, 648 k-points, light settings) to 26 s (5 atoms, 648 k-points, spin-polarised, light settings) on 4 vCPUs, summing to 2.0 min.", "Our DFT code, r²SCAN single point, 3 runs (10 atoms, spin-polarised, light settings): from 15 s to 27 s (both of those: 384 k-points) on 16 vCPUs (AMD EPYC), summing to 58 s.", "Our DFT code, r²SCAN relaxation, 2 runs (5 atoms, 768 k-points, spin-polarised, 5 steps): 17 to 44 s each on 16 vCPUs.", "Our DFT code, r²SCAN single point with band energies (5 atoms, 864 k-points, bands at 677 k-points): 11 s on 4 vCPUs (AMD EPYC).", "Our DFT code, r²SCAN single point with density of states (5 atoms, 432 k-points, 3,456-point k-mesh for the density of states): 9 s on 4 vCPUs (AMD EPYC).", "Our DFT code, r²SCAN+SOC single point with density of states (5 atoms, 432 k-points, 3,456-point k-mesh for the density of states): 22 s on 16 vCPUs (AMD EPYC).", "Together these used 47 vCPU-minutes."]}}